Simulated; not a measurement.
{"material": "amorphous Ga₀.₇In₀.₃O₁.₀₉N₀.₂₇ on GaN", "family": "amorphous insulators on GaN and silicon carbide", "design": {"channel": "GaN", "host": "Ga", "guest": "In", "share": 0.3, "nitrogen": 0.2}, "what": "one periodic stack of amorphous Ga₀.₇In₀.₃O₁.₀₉N₀.₂₇ and GaN(0001), with two interfaces", "formula": "Ga160In17H18N137O69", "method": "Quenched from the melt with the learned potential PET-MAD, and partly relaxed in r²SCAN with the channel's inner planes held. The barriers use this stack's line-up, HSE06 edges for the channel, and dielectric-dependent PBE0 edges for the vibrating glass. The channel is two mirrored halves, whose backs are capped with hydrogen and face each other across a gap.", "check_against_measurements": {"summary": "Barriers for holes were compared with 18 photoemission values from three groups, mostly of simple oxides on GaN. A change of insulator within one group's values was 0.63 eV off, against 1.03 eV for predicting no change, but among the metal oxides alone it was hardly better than predicting no change. Barriers for electrons failed the same check (1.6 eV off, no better than no change), and oxynitrides, the interface's own dipole and the other properties are unchecked.", "properties": {"barrier for holes": {"bar": "missed, with an error in a change of 0.63 eV, where 0.5 was allowed and predicting no change gives 1.03", "least_change_taken_as_resolved": "0.65 eV"}}, "failed": {"barrier for electrons": "an error in a change of 1.63 eV, against a bar of 0.50 and 1.60 for predicting no change"}}, "known_limit": "Against 12 measured cases on GaN and SiC, ten of this method's conduction edges were within about 0.8 eV, as often high as low. MgO's was about 3 eV too low, and that of an oxide of Al and Ti 1.5 eV too high. So a change in the barrier for electrons between insulators was no better than predicting none.", "caveats": ["By our own rule, a cell is partly crystallised if its cations' strongest Bragg peak is over half a perfect crystal's. Glassy ones have 0.15 to 0.4 of it, and some lie between.", "The hybrid's gaps of these glasses can miss those of real films by about 2 eV either way. Silica's is 9.9 eV against a measured 8.9 (Afanas'ev and Stesmans, 2000), and MgO's barriers on GaN are 2.3 eV for holes and 0.1 for electrons, against a measured 1.2 and 2.8 (Supardan and colleagues, 2019)."], "against_photoemission": "This very pair wasn't compared. In the check's Ga₂O₃ on GaN, the insulator's conduction edge over the channel's valence edge is 0.38 eV below one group's measured value, and the barrier for holes is within 0.1 eV of one group's measured value. Nitrogen moves the valence edge, and this design may miss by another amount.", "quench_ps": 13.8, "partly_crystallised": false, "strongest_bragg_peak_of_the_cations": 0.192, "barriers_ev": {"electrons": -0.984, "holes": 0.497}, "r2scan_gap_at_one_k_point_ev": 1.139, "largest_force_left_ev_angstrom": 0.098, "structure_from_learned_potential": {"lattice_angstrom": [[9.567, 5.524, 0.0], [-9.567, 5.524, 0.0], [0.0, 0.0, 49.726]], "sites_fractional": [["Ga", 0.0081, 0.5042, 0.5654], ["Ga", 0.1698, 0.8358, 0.5664], ["Ga", 0.0062, 0.9991, 0.5658], ["Ga", 0.166, 0.3295, 0.5623], ["Ga", 0.3366, 0.6605, 0.5637], ["Ga", 0.3403, 0.1683, 0.5636], ["Ga", 0.506, 0.5012, 0.5657], ["Ga", 0.6721, 0.835, 0.5648], ["Ga", 0.5028, 0.9975, 0.5613], ["Ga", 0.6731, 0.3349, 0.5636], ["Ga", 0.8306, 0.659, 0.5636], ["Ga", 0.8352, 0.1718, 0.5643], ["N", 0.175, 0.6728, 0.5519], ["N", 0.3347, 0.999, 0.5511], ["N", 0.1709, 0.1631, 0.5512], ["N", 0.3372, 0.4951, 0.5511], ["N", 0.5025, 0.8294, 0.5512], ["N", 0.5058, 0.3356, 0.5518], ["N", 0.6673, 0.6669, 0.5512], ["N", 0.8405, 0.0042, 0.5524], ["N", 0.6687, 0.1673, 0.5504], ["N", 0.8373, 0.4981, 0.5507], ["N", 0.0003, 0.8294, 0.5525], ["N", 0.003, 0.3352, 0.5506], ["Ga", 0.1675, 0.6677, 0.5127], ["Ga", 0.3325, 0.9993, 0.512], ["Ga", 0.1668, 0.1656, 0.512], ["Ga", 0.3343, 0.4995, 0.512], ["Ga", 0.5004, 0.832, 0.5119], ["Ga", 0.5009, 0.3341, 0.5123], ["Ga", 0.6662, 0.6666, 0.5122], ["Ga", 0.8346, 0.0007, 0.5128], ["Ga", 0.6677, 0.1675, 0.5115], ["Ga", 0.8342, 0.4996, 0.5119], ["Ga", 0.0003, 0.833, 0.5127], ["Ga", 0.0, 0.334, 0.5119], ["N", 0.0, 0.5, 0.4991], ["N", 0.1667, 0.8333, 0.4991], ["N", 0.0, 0.0, 0.4991], ["N", 0.1667, 0.3333, 0.4991], ["N", 0.3333, 0.6667, 0.4991], ["N", 0.3333, 0.1667, 0.4991], ["N", 0.5, 0.5, 0.4991], ["N", 0.6667, 0.8333, 0.4991], ["N", 0.5, 0.0, 0.4991], ["N", 0.6667, 0.3333, 0.4991], ["N", 0.8333, 0.6667, 0.4991], ["N", 0.8333, 0.1667, 0.4991], ["Ga", 0.0, 0.5, 0.4598], ["Ga", 0.1667, 0.8333, 0.4598], ["Ga", 0.0, 0.0, 0.4598], ["Ga", 0.1667, 0.3333, 0.4598], ["Ga", 0.3333, 0.6667, 0.4598], ["Ga", 0.3333, 0.1667, 0.4598], ["Ga", 0.5, 0.5, 0.4598], ["Ga", 0.6667, 0.8333, 0.4598], ["Ga", 0.5, 0.0, 0.4598], ["Ga", 0.6667, 0.3333, 0.4598], ["Ga", 0.8333, 0.6667, 0.4598], ["Ga", 0.8333, 0.1667, 0.4598], ["N", 0.1667, 0.6667, 0.4469], ["N", 0.3333, 1.0, 0.4469], ["N", 0.1667, 0.1667, 0.4469], ["N", 0.3333, 0.5, 0.4469], ["N", 0.5, 0.8333, 0.4469], ["N", 0.5, 0.3333, 0.4469], ["N", 0.6667, 0.6667, 0.4469], ["N", 0.8333, 1.0, 0.4469], ["N", 0.6667, 0.1667, 0.4469], ["N", 0.8333, 0.5, 0.4469], ["N", 0.0, 0.8333, 0.4469], ["N", 1.0, 0.3333, 0.4469], ["Ga", 0.1667, 0.6667, 0.4076], ["Ga", 0.3333, 1.0, 0.4076], ["Ga", 0.1667, 0.1667, 0.4076], ["Ga", 0.3333, 0.5, 0.4076], ["Ga", 0.5, 0.8333, 0.4076], ["Ga", 0.5, 0.3333, 0.4076], ["Ga", 0.6667, 0.6667, 0.4076], ["Ga", 0.8333, 1.0, 0.4076], ["Ga", 0.6667, 0.1667, 0.4076], ["Ga", 0.8333, 0.5, 0.4076], ["Ga", 0.0, 0.8333, 0.4076], ["Ga", 1.0, 0.3333, 0.4076], ["N", 0.0, 0.5, 0.3947], ["N", 0.1667, 0.8333, 0.3947], ["N", 0.0, 0.0, 0.3947], ["N", 0.1667, 0.3333, 0.3947], ["N", 0.3333, 0.6667, 0.3947], ["N", 0.3333, 0.1667, 0.3947], ["N", 0.5, 0.5, 0.3947], ["N", 0.6667, 0.8333, 0.3947], ["N", 0.5, 0.0, 0.3947], ["N", 0.6667, 0.3333, 0.3947], ["N", 0.8333, 0.6667, 0.3947], ["N", 0.8333, 0.1667, 0.3947], ["Ga", 0.0, 0.5, 0.3553], ["Ga", 0.1667, 0.8333, 0.3553], ["Ga", 0.0, 0.0, 0.3553], ["Ga", 0.1667, 0.3333, 0.3553], ["Ga", 0.3333, 0.6667, 0.3553], ["Ga", 0.3333, 0.1667, 0.3553], ["Ga", 0.5, 0.5, 0.3553], ["Ga", 0.6667, 0.8333, 0.3553], ["Ga", 0.5, 0.0, 0.3553], ["Ga", 0.6667, 0.3333, 0.3553], ["Ga", 0.8333, 0.6667, 0.3553], ["Ga", 0.8333, 0.1667, 0.3553], ["N", 0.1667, 0.6667, 0.3425], ["N", 0.3333, 1.0, 0.3425], ["N", 0.1667, 0.1667, 0.3425], ["N", 0.3333, 0.5, 0.3425], ["N", 0.5, 0.8333, 0.3425], ["N", 0.5, 0.3333, 0.3425], ["N", 0.6667, 0.6667, 0.3425], ["N", 0.8333, 1.0, 0.3425], ["N", 0.6667, 0.1667, 0.3425], ["N", 0.8333, 0.5, 0.3425], ["N", 0.0, 0.8333, 0.3425], ["N", 1.0, 0.3333, 0.3425], ["H", 0.3333, 1.0, 0.3219], ["H", 0.1667, 0.1667, 0.3219], ["H", 0.3333, 0.5, 0.3219], ["H", 0.5, 0.8333, 0.3219], ["H", 0.6667, 0.6667, 0.3219], ["H", 0.6667, 0.1667, 0.3219], ["H", 0.8333, 0.5, 0.3219], ["H", 0.0, 0.8333, 0.3219], ["H", 1.0, 0.3333, 0.3219], ["Ga", 0.9976, 0.5018, 0.003], ["Ga", 0.1662, 0.832, 0.0009], ["Ga", 0.9998, 0.9967, 0.9969], ["Ga", 0.1565, 0.3265, 0.9991], ["Ga", 0.3316, 0.6664, 0.0007], ["Ga", 0.3334, 0.1703, 0.0005], ["Ga", 0.4936, 0.497, 0.9998], ["Ga", 0.6613, 0.8277, 0.9974], ["Ga", 0.4994, 0.9985, 0.0013], ["Ga", 0.6631, 0.3315, 0.9994], ["Ga", 0.8313, 0.6641, 0.9994], ["Ga", 0.8284, 0.1652, 0.0004], ["N", 0.1662, 0.6674, 0.0139], ["N", 0.3315, 0.0004, 0.0125], ["N", 0.1609, 0.1626, 0.0126], ["N", 0.3244, 0.4954, 0.0127], ["N", 0.5014, 0.832, 0.0131], ["N", 0.4986, 0.3345, 0.0133], ["N", 0.6642, 0.664, 0.0118], ["N", 0.8306, 0.9959, 0.0106], ["N", 0.6638, 0.1649, 0.0137], ["N", 0.8293, 0.4996, 0.0132], ["N", 0.9982, 0.8316, 0.0124], ["N", 0.9949, 0.332, 0.0133], ["Ga", 0.1673, 0.6671, 0.0528], ["Ga", 0.3334, 0.0006, 0.0521], ["Ga", 0.1654, 0.1659, 0.0517], ["Ga", 0.3318, 0.4989, 0.0518], ["Ga", 0.5012, 0.8333, 0.0522], ["Ga", 0.5001, 0.3337, 0.0522], ["Ga", 0.6664, 0.6666, 0.0515], ["Ga", 0.8331, 0.9988, 0.051], ["Ga", 0.6667, 0.1669, 0.0524], ["Ga", 0.8321, 0.5, 0.0523], ["Ga", 0.9996, 0.8336, 0.0517], ["Ga", 1.0, 0.3328, 0.0524], ["N", 0.0, 0.5, 0.0651], ["N", 0.1667, 0.8333, 0.0651], ["N", 0.0, 0.0, 0.0651], ["N", 0.1667, 0.3333, 0.0651], ["N", 0.3333, 0.6667, 0.0651], ["N", 0.3333, 0.1667, 0.0651], ["N", 0.5, 0.5, 0.0651], ["N", 0.6667, 0.8333, 0.0651], ["N", 0.5, 0.0, 0.0651], ["N", 0.6667, 0.3333, 0.0651], ["N", 0.8333, 0.6667, 0.0651], ["N", 0.8333, 0.1667, 0.0651], ["Ga", 0.0, 0.5, 0.1045], ["Ga", 0.1667, 0.8333, 0.1045], ["Ga", 0.0, 0.0, 0.1045], ["Ga", 0.1667, 0.3333, 0.1045], ["Ga", 0.3333, 0.6667, 0.1045], ["Ga", 0.3333, 0.1667, 0.1045], ["Ga", 0.5, 0.5, 0.1045], ["Ga", 0.6667, 0.8333, 0.1045], ["Ga", 0.5, 0.0, 0.1045], ["Ga", 0.6667, 0.3333, 0.1045], ["Ga", 0.8333, 0.6667, 0.1045], ["Ga", 0.8333, 0.1667, 0.1045], ["N", 0.1667, 0.6667, 0.1173], ["N", 0.3333, 1.0, 0.1173], ["N", 0.1667, 0.1667, 0.1173], ["N", 0.3333, 0.5, 0.1173], ["N", 0.5, 0.8333, 0.1173], ["N", 0.5, 0.3333, 0.1173], ["N", 0.6667, 0.6667, 0.1173], ["N", 0.8333, 1.0, 0.1173], ["N", 0.6667, 0.1667, 0.1173], ["N", 0.8333, 0.5, 0.1173], ["N", 0.0, 0.8333, 0.1173], ["N", 1.0, 0.3333, 0.1173], ["Ga", 0.1667, 0.6667, 0.1567], ["Ga", 0.3333, 1.0, 0.1567], ["Ga", 0.1667, 0.1667, 0.1567], ["Ga", 0.3333, 0.5, 0.1567], ["Ga", 0.5, 0.8333, 0.1567], ["Ga", 0.5, 0.3333, 0.1567], ["Ga", 0.6667, 0.6667, 0.1567], ["Ga", 0.8333, 1.0, 0.1567], ["Ga", 0.6667, 0.1667, 0.1567], ["Ga", 0.8333, 0.5, 0.1567], ["Ga", 0.0, 0.8333, 0.1567], ["Ga", 1.0, 0.3333, 0.1567], ["N", 0.0, 0.5, 0.1696], ["N", 0.1667, 0.8333, 0.1696], ["N", 0.0, 0.0, 0.1696], ["N", 0.1667, 0.3333, 0.1696], ["N", 0.3333, 0.6667, 0.1696], ["N", 0.3333, 0.1667, 0.1696], ["N", 0.5, 0.5, 0.1696], ["N", 0.6667, 0.8333, 0.1696], ["N", 0.5, 0.0, 0.1696], ["N", 0.6667, 0.3333, 0.1696], ["N", 0.8333, 0.6667, 0.1696], ["N", 0.8333, 0.1667, 0.1696], ["Ga", 0.0, 0.5, 0.2089], ["Ga", 0.1667, 0.8333, 0.2089], ["Ga", 0.0, 0.0, 0.2089], ["Ga", 0.1667, 0.3333, 0.2089], ["Ga", 0.3333, 0.6667, 0.2089], ["Ga", 0.3333, 0.1667, 0.2089], ["Ga", 0.5, 0.5, 0.2089], ["Ga", 0.6667, 0.8333, 0.2089], ["Ga", 0.5, 0.0, 0.2089], ["Ga", 0.6667, 0.3333, 0.2089], ["Ga", 0.8333, 0.6667, 0.2089], ["Ga", 0.8333, 0.1667, 0.2089], ["N", 0.1667, 0.6667, 0.2218], ["N", 0.3333, 1.0, 0.2218], ["N", 0.1667, 0.1667, 0.2218], ["N", 0.3333, 0.5, 0.2218], ["N", 0.5, 0.8333, 0.2218], ["N", 0.5, 0.3333, 0.2218], ["N", 0.6667, 0.6667, 0.2218], ["N", 0.8333, 1.0, 0.2218], ["N", 0.6667, 0.1667, 0.2218], ["N", 0.8333, 0.5, 0.2218], ["N", 0.0, 0.8333, 0.2218], ["N", 1.0, 0.3333, 0.2218], ["H", 0.3333, 1.0, 0.2423], ["H", 0.1667, 0.1667, 0.2423], ["H", 0.3333, 0.5, 0.2423], ["H", 0.5, 0.8333, 0.2423], ["H", 0.6667, 0.6667, 0.2423], ["H", 0.6667, 0.1667, 0.2423], ["H", 0.8333, 0.5, 0.2423], ["H", 0.0, 0.8333, 0.2423], ["H", 1.0, 0.3333, 0.2423], ["O", 0.6595, 0.9793, 0.651], ["Ga", 0.4037, 0.0082, 0.7645], ["Ga", 0.731, 0.1193, 0.7767], ["Ga", 0.933, 0.4751, 0.8946], ["N", 0.843, 0.1313, 0.8601], ["O", 0.4597, 0.4911, 0.9637], ["O", 0.5825, 0.1061, 0.7538], ["O", 0.719, 0.616, 0.8459], ["Ga", 0.6551, 0.0103, 0.8422], ["Ga", 0.4398, 0.2224, 0.6702], ["O", 0.6724, 0.3275, 0.602], ["O", 0.3635, 0.7449, 0.9138], ["N", 0.2462, 0.5019, 0.7643], ["O", 0.2899, 0.8244, 0.7721], ["In", 0.1228, 0.6198, 0.8363], ["Ga", 0.2681, 0.6863, 0.6844], ["N", 0.0392, 0.7342, 0.8169], ["O", 0.3378, 0.632, 0.6009], ["N", 0.9976, 0.9772, 0.9576], ["In", 0.7678, 0.8848, 0.667], ["N", 0.4422, 0.6904, 0.6889], ["O", 0.8291, 0.1919, 0.9631], ["In", 0.899, 0.8076, 0.6228], ["O", 0.0194, 0.6107, 0.7617], ["In", 0.647, 0.8195, 0.784], ["O", 0.77, 0.4699, 0.8818], ["Ga", 0.3096, 0.3358, 0.9466], ["N", 0.1442, 0.4619, 0.8172], ["O", 0.2004, 0.1893, 0.9178], ["Ga", 0.0073, 0.6651, 0.9475], ["O", 0.2299, 0.0596, 0.8203], ["N", 0.3104, 0.9512, 0.9154], ["Ga", 0.3163, 0.687, 0.7518], ["O", 0.2147, 0.267, 0.8585], ["Ga", 0.1376, 0.0001, 0.7373], ["O", 0.6396, 0.9881, 0.8041], ["Ga", 0.309, 0.4811, 0.7996], ["N", 0.9654, 0.8618, 0.8565], ["O", 0.8421, 0.2946, 0.786], ["O", 0.6591, 0.7977, 0.9593], ["O", 0.5068, 0.003, 0.9639], ["In", 0.4801, 0.0957, 0.8892], ["O", 0.515, 0.0339, 0.8529], ["O", 0.3539, 0.4572, 0.9168], ["In", 0.1479, 0.2171, 0.6758], ["O", 0.3958, 0.8134, 0.6394], ["Ga", 0.3359, 0.3452, 0.8882], ["Ga", 0.4467, 0.951, 0.6661], ["O", 0.9499, 0.0712, 0.657], ["O", 0.3638, 0.1585, 0.6013], ["O", 0.856, 0.6781, 0.9612], ["Ga", 0.6546, 0.1723, 0.948], ["O", 0.8046, 0.4978, 0.643], ["O", 0.1014, 0.8358, 0.7192], ["O", 0.5168, 0.9608, 0.7024], ["O", 0.4581, 0.2744, 0.8852], ["Ga", 0.9437, 0.6028, 0.6676], ["In", 0.8556, 0.9502, 0.8753], ["Ga", 0.8662, 0.7429, 0.8241], ["O", 0.5241, 0.4076, 0.6562], ["O", 0.1176, 0.5983, 0.6606], ["O", 0.6784, 0.8498, 0.6016], ["N", 0.5378, 0.1397, 0.6519], ["Ga", 0.0399, 0.6478, 0.7246], ["Ga", 0.1404, 0.9256, 0.6818], ["O", 0.1765, 0.8573, 0.6048], ["In", 0.0362, 0.4405, 0.779], ["Ga", 0.0909, 0.7744, 0.7811], ["Ga", 0.5239, 0.1591, 0.6145], ["Ga", 0.031, 0.1388, 0.9377], ["Ga", 0.6546, 0.5215, 0.6284], ["O", 0.1676, 0.3151, 0.5994], ["O", 0.6556, 0.8419, 0.853], ["O", 0.8392, 0.2042, 0.6012], ["Ga", 0.2027, 0.0339, 0.6206], ["O", 0.787, 0.0118, 0.7588], ["O", 0.2121, 0.651, 0.7207], ["N", 0.0275, 0.0054, 0.6048], ["N", 0.0264, 0.6607, 0.9096], ["O", 0.215, 0.8015, 0.8607], ["O", 0.0355, 0.4712, 0.8663], ["Ga", 0.8119, 0.1673, 0.8978], ["O", 0.2631, 0.4164, 0.6502], ["O", 0.7103, 0.7026, 0.6469], ["O", 0.4948, 0.4879, 0.6038], ["N", 0.2427, 0.0943, 0.6581], ["O", 0.6598, 0.3213, 0.9635], ["N", 0.1273, 0.3087, 0.9602], ["Ga", 0.567, 0.6537, 0.844], ["Ga", 0.3208, 0.464, 0.6154], ["Ga", 0.5857, 0.1417, 0.7159], ["O", 0.9923, 0.7901, 0.6604], ["O", 0.7499, 0.8916, 0.7077], ["O", 0.4794, 0.5055, 0.8671], ["Ga", 0.5987, 0.4195, 0.8617], ["O", 0.8959, 0.0706, 0.9119], ["O", 0.8902, 0.3068, 0.6521], ["Ga", 0.7173, 0.1643, 0.6611], ["O", 0.5095, 0.7794, 0.7499], ["In", 0.0421, 0.2998, 0.8474], ["N", 0.0172, 0.5243, 0.602], ["O", 0.7931, 0.7754, 0.7952], ["Ga", 0.1381, 0.8978, 0.8412], ["O", 0.1132, 0.1594, 0.7538], ["O", 0.3167, 0.1044, 0.758], ["O", 0.3241, 0.1875, 0.9638], ["O", 0.4694, 0.1986, 0.7054], ["O", 0.4802, 0.6344, 0.8102], ["O", 0.0041, 0.5147, 0.965], ["O", 0.7899, 0.6337, 0.5998], ["O", 0.3481, 0.7022, 0.9645], ["N", 0.9135, 0.5175, 0.7012], ["In", 0.4596, 0.6476, 0.9374], ["In", 0.8708, 0.6889, 0.8846], ["Ga", 0.9352, 0.3636, 0.6933], ["N", 0.0369, 0.2813, 0.7067], ["Ga", 0.8619, 0.394, 0.62], ["O", 0.7537, 0.2007, 0.6983], ["Ga", 0.8252, 0.8211, 0.9446], ["O", 0.5194, 0.321, 0.8311], ["O", 0.1715, 0.821, 0.9626], ["O", 0.9459, 0.3438, 0.9145], ["Ga", 0.3652, 0.8578, 0.9438], ["In", 0.4414, 0.5158, 0.6758], ["O", 0.2786, 0.2975, 0.8009], ["N", 0.6498, 0.1366, 0.9122], ["In", 0.9801, 0.1641, 0.6196], ["O", 0.7888, 0.7836, 0.9083], ["Ga", 0.5606, 0.8256, 0.7135], ["Ga", 0.335, 0.2475, 0.8332], ["In", 0.216, 0.3588, 0.7331], ["Ga", 0.9897, 0.3556, 0.9506], ["In", 0.1916, 0.6809, 0.6216], ["Ga", 0.1935, 0.1169, 0.7847], ["O", 0.0701, 0.9227, 0.7719], ["O", 0.2683, 0.8596, 0.679], ["O", 0.3271, 0.3456, 0.7015], ["O", 0.076, 0.037, 0.7049], ["Ga", 0.5549, 0.8814, 0.6188], ["In", 0.9147, 0.0803, 0.7253], ["Ga", 0.2225, 0.7752, 0.8976], ["In", 0.2, 0.0155, 0.939], ["O", 0.5205, 0.0057, 0.5985]]}, "structure_after_r2scan": {"lattice_angstrom": [[9.567, 5.524, 0.0], [-9.567, 5.524, 0.0], [0.0, 0.0, 49.726]], "sites_fractional": [["Ga", 0.0076, 0.5038, 0.5656], ["Ga", 0.1689, 0.8355, 0.5665], ["Ga", 0.0054, 0.9982, 0.5659], ["Ga", 0.1658, 0.3291, 0.5624], ["Ga", 0.3362, 0.6605, 0.5638], ["Ga", 0.34, 0.168, 0.5637], ["Ga", 0.5053, 0.501, 0.5657], ["Ga", 0.6706, 0.8347, 0.5648], ["Ga", 0.5022, 0.9971, 0.5616], ["Ga", 0.6728, 0.3346, 0.5638], ["Ga", 0.8294, 0.6591, 0.5633], ["Ga", 0.8346, 0.1715, 0.5645], ["N", 0.1742, 0.6725, 0.5522], ["N", 0.3341, 0.9986, 0.5514], ["N", 0.1708, 0.1628, 0.5513], ["N", 0.3368, 0.495, 0.5512], ["N", 0.5016, 0.8296, 0.5512], ["N", 0.5055, 0.3354, 0.5519], ["N", 0.6661, 0.6668, 0.5512], ["N", 0.8397, 0.0038, 0.5526], ["N", 0.6682, 0.1669, 0.5506], ["N", 0.837, 0.4979, 0.5509], ["N", 1.0, 0.8293, 0.5525], ["N", 0.0027, 0.3348, 0.5508], ["Ga", 0.1674, 0.6678, 0.5127], ["Ga", 0.3325, 0.9992, 0.5121], ["Ga", 0.1668, 0.1657, 0.5121], ["Ga", 0.3342, 0.4994, 0.512], ["Ga", 0.5002, 0.8322, 0.5119], ["Ga", 0.5009, 0.3342, 0.5123], ["Ga", 0.6661, 0.6666, 0.5122], ["Ga", 0.8346, 0.0009, 0.5128], ["Ga", 0.6676, 0.1674, 0.5117], ["Ga", 0.8341, 0.4996, 0.512], ["Ga", 0.0003, 0.833, 0.5127], ["Ga", 1.0, 0.3339, 0.512], ["N", 0.0, 0.5, 0.4991], ["N", 0.1667, 0.8333, 0.4991], ["N", 0.0, 0.0, 0.4991], ["N", 0.1667, 0.3333, 0.4991], ["N", 0.3333, 0.6667, 0.4991], ["N", 0.3333, 0.1667, 0.4991], ["N", 0.5, 0.5, 0.4991], ["N", 0.6667, 0.8333, 0.4991], ["N", 0.5, 0.0, 0.4991], ["N", 0.6667, 0.3333, 0.4991], ["N", 0.8333, 0.6667, 0.4991], ["N", 0.8333, 0.1667, 0.4991], ["Ga", 0.0, 0.5, 0.4598], ["Ga", 0.1667, 0.8333, 0.4598], ["Ga", 0.0, 0.0, 0.4598], ["Ga", 0.1667, 0.3333, 0.4598], ["Ga", 0.3333, 0.6667, 0.4598], ["Ga", 0.3333, 0.1667, 0.4598], ["Ga", 0.5, 0.5, 0.4598], ["Ga", 0.6667, 0.8333, 0.4598], ["Ga", 0.5, 0.0, 0.4598], ["Ga", 0.6667, 0.3333, 0.4598], ["Ga", 0.8333, 0.6667, 0.4598], ["Ga", 0.8333, 0.1667, 0.4598], ["N", 0.1667, 0.6667, 0.4469], ["N", 0.3333, 1.0, 0.4469], ["N", 0.1667, 0.1667, 0.4469], ["N", 0.3333, 0.5, 0.4469], ["N", 0.5, 0.8333, 0.4469], ["N", 0.5, 0.3333, 0.4469], ["N", 0.6667, 0.6667, 0.4469], ["N", 0.8333, 1.0, 0.4469], ["N", 0.6667, 0.1667, 0.4469], ["N", 0.8333, 0.5, 0.4469], ["N", 0.0, 0.8333, 0.4469], ["N", 1.0, 0.3333, 0.4469], ["Ga", 0.1667, 0.6667, 0.4076], ["Ga", 0.3333, 1.0, 0.4076], ["Ga", 0.1667, 0.1667, 0.4076], ["Ga", 0.3333, 0.5, 0.4076], ["Ga", 0.5, 0.8333, 0.4076], ["Ga", 0.5, 0.3333, 0.4076], ["Ga", 0.6667, 0.6667, 0.4076], ["Ga", 0.8333, 1.0, 0.4076], ["Ga", 0.6667, 0.1667, 0.4076], ["Ga", 0.8333, 0.5, 0.4076], ["Ga", 0.0, 0.8333, 0.4076], ["Ga", 1.0, 0.3333, 0.4076], ["N", 0.0, 0.5, 0.3947], ["N", 0.1667, 0.8333, 0.3947], ["N", 0.0, 0.0, 0.3947], ["N", 0.1667, 0.3333, 0.3947], ["N", 0.3333, 0.6667, 0.3947], ["N", 0.3333, 0.1667, 0.3947], ["N", 0.5, 0.5, 0.3947], ["N", 0.6667, 0.8333, 0.3947], ["N", 0.5, 0.0, 0.3947], ["N", 0.6667, 0.3333, 0.3947], ["N", 0.8333, 0.6667, 0.3947], ["N", 0.8333, 0.1667, 0.3947], ["Ga", 0.0, 0.5, 0.3553], ["Ga", 0.1667, 0.8333, 0.3553], ["Ga", 0.0, 0.0, 0.3553], ["Ga", 0.1667, 0.3333, 0.3553], ["Ga", 0.3333, 0.6667, 0.3553], ["Ga", 0.3333, 0.1667, 0.3553], ["Ga", 0.5, 0.5, 0.3553], ["Ga", 0.6667, 0.8333, 0.3553], ["Ga", 0.5, 0.0, 0.3553], ["Ga", 0.6667, 0.3333, 0.3553], ["Ga", 0.8333, 0.6667, 0.3553], ["Ga", 0.8333, 0.1667, 0.3553], ["N", 0.1667, 0.6667, 0.3425], ["N", 0.3333, 1.0, 0.3425], ["N", 0.1667, 0.1667, 0.3425], ["N", 0.3333, 0.5, 0.3425], ["N", 0.5, 0.8333, 0.3425], ["N", 0.5, 0.3333, 0.3425], ["N", 0.6667, 0.6667, 0.3425], ["N", 0.8333, 1.0, 0.3425], ["N", 0.6667, 0.1667, 0.3425], ["N", 0.8333, 0.5, 0.3425], ["N", 0.0, 0.8333, 0.3425], ["N", 1.0, 0.3333, 0.3425], ["H", 0.3333, 1.0, 0.3219], ["H", 0.1667, 0.1667, 0.3219], ["H", 0.3333, 0.5, 0.3219], ["H", 0.5, 0.8333, 0.3219], ["H", 0.6667, 0.6667, 0.3219], ["H", 0.6667, 0.1667, 0.3219], ["H", 0.8333, 0.5, 0.3219], ["H", 0.0, 0.8333, 0.3219], ["H", 1.0, 0.3333, 0.3219], ["Ga", 0.9979, 0.5041, 0.003], ["Ga", 0.1664, 0.8343, 0.001], ["Ga", 0.0001, 0.999, 0.9971], ["Ga", 0.1567, 0.3289, 0.9992], ["Ga", 0.3319, 0.669, 0.0007], ["Ga", 0.3337, 0.1728, 0.0004], ["Ga", 0.494, 0.4994, 0.9997], ["Ga", 0.6617, 0.8301, 0.9976], ["Ga", 0.4996, 0.0006, 0.0012], ["Ga", 0.6633, 0.334, 0.9993], ["Ga", 0.8312, 0.6661, 0.9994], ["Ga", 0.8285, 0.1677, 0.0005], ["N", 0.1666, 0.6695, 0.0139], ["N", 0.332, 0.0029, 0.0125], ["N", 0.1613, 0.1649, 0.0126], ["N", 0.325, 0.4979, 0.0127], ["N", 0.5019, 0.8344, 0.0131], ["N", 0.4989, 0.3369, 0.0133], ["N", 0.6645, 0.6662, 0.0118], ["N", 0.8311, 0.9984, 0.0106], ["N", 0.6639, 0.1672, 0.0137], ["N", 0.8297, 0.5018, 0.0132], ["N", 0.9984, 0.8338, 0.0124], ["N", 0.9952, 0.3345, 0.0134], ["Ga", 0.1674, 0.6674, 0.0528], ["Ga", 0.3333, 0.0008, 0.0521], ["Ga", 0.1654, 0.1661, 0.0518], ["Ga", 0.3319, 0.4993, 0.0518], ["Ga", 0.5012, 0.8337, 0.0522], ["Ga", 0.5002, 0.3341, 0.0521], ["Ga", 0.6663, 0.6666, 0.0515], ["Ga", 0.8331, 0.9992, 0.051], ["Ga", 0.6665, 0.1671, 0.0524], ["Ga", 0.8319, 0.5002, 0.0523], ["Ga", 0.9996, 0.8338, 0.0518], ["Ga", 0.9999, 0.3332, 0.0525], ["N", 0.0, 0.5, 0.0651], ["N", 0.1667, 0.8333, 0.0651], ["N", 0.0, 0.0, 0.0651], ["N", 0.1667, 0.3333, 0.0651], ["N", 0.3333, 0.6667, 0.0651], ["N", 0.3333, 0.1667, 0.0651], ["N", 0.5, 0.5, 0.0651], ["N", 0.6667, 0.8333, 0.0651], ["N", 0.5, 0.0, 0.0651], ["N", 0.6667, 0.3333, 0.0651], ["N", 0.8333, 0.6667, 0.0651], ["N", 0.8333, 0.1667, 0.0651], ["Ga", 0.0, 0.5, 0.1045], ["Ga", 0.1667, 0.8333, 0.1045], ["Ga", 0.0, 0.0, 0.1045], ["Ga", 0.1667, 0.3333, 0.1045], ["Ga", 0.3333, 0.6667, 0.1045], ["Ga", 0.3333, 0.1667, 0.1045], ["Ga", 0.5, 0.5, 0.1045], ["Ga", 0.6667, 0.8333, 0.1045], ["Ga", 0.5, 0.0, 0.1045], ["Ga", 0.6667, 0.3333, 0.1045], ["Ga", 0.8333, 0.6667, 0.1045], ["Ga", 0.8333, 0.1667, 0.1045], ["N", 0.1667, 0.6667, 0.1173], ["N", 0.3333, 1.0, 0.1173], ["N", 0.1667, 0.1667, 0.1173], ["N", 0.3333, 0.5, 0.1173], ["N", 0.5, 0.8333, 0.1173], ["N", 0.5, 0.3333, 0.1173], ["N", 0.6667, 0.6667, 0.1173], ["N", 0.8333, 1.0, 0.1173], ["N", 0.6667, 0.1667, 0.1173], ["N", 0.8333, 0.5, 0.1173], ["N", 0.0, 0.8333, 0.1173], ["N", 1.0, 0.3333, 0.1173], ["Ga", 0.1667, 0.6667, 0.1567], ["Ga", 0.3333, 1.0, 0.1567], ["Ga", 0.1667, 0.1667, 0.1567], ["Ga", 0.3333, 0.5, 0.1567], ["Ga", 0.5, 0.8333, 0.1567], ["Ga", 0.5, 0.3333, 0.1567], ["Ga", 0.6667, 0.6667, 0.1567], ["Ga", 0.8333, 1.0, 0.1567], ["Ga", 0.6667, 0.1667, 0.1567], ["Ga", 0.8333, 0.5, 0.1567], ["Ga", 0.0, 0.8333, 0.1567], ["Ga", 1.0, 0.3333, 0.1567], ["N", 0.0, 0.5, 0.1696], ["N", 0.1667, 0.8333, 0.1696], ["N", 0.0, 0.0, 0.1696], ["N", 0.1667, 0.3333, 0.1696], ["N", 0.3333, 0.6667, 0.1696], ["N", 0.3333, 0.1667, 0.1696], ["N", 0.5, 0.5, 0.1696], ["N", 0.6667, 0.8333, 0.1696], ["N", 0.5, 0.0, 0.1696], ["N", 0.6667, 0.3333, 0.1696], ["N", 0.8333, 0.6667, 0.1696], ["N", 0.8333, 0.1667, 0.1696], ["Ga", 0.0, 0.5, 0.2089], ["Ga", 0.1667, 0.8333, 0.2089], ["Ga", 0.0, 0.0, 0.2089], ["Ga", 0.1667, 0.3333, 0.2089], ["Ga", 0.3333, 0.6667, 0.2089], ["Ga", 0.3333, 0.1667, 0.2089], ["Ga", 0.5, 0.5, 0.2089], ["Ga", 0.6667, 0.8333, 0.2089], ["Ga", 0.5, 0.0, 0.2089], ["Ga", 0.6667, 0.3333, 0.2089], ["Ga", 0.8333, 0.6667, 0.2089], ["Ga", 0.8333, 0.1667, 0.2089], ["N", 0.1667, 0.6667, 0.2218], ["N", 0.3333, 1.0, 0.2218], ["N", 0.1667, 0.1667, 0.2218], ["N", 0.3333, 0.5, 0.2218], ["N", 0.5, 0.8333, 0.2218], ["N", 0.5, 0.3333, 0.2218], ["N", 0.6667, 0.6667, 0.2218], ["N", 0.8333, 1.0, 0.2218], ["N", 0.6667, 0.1667, 0.2218], ["N", 0.8333, 0.5, 0.2218], ["N", 0.0, 0.8333, 0.2218], ["N", 1.0, 0.3333, 0.2218], ["H", 0.3333, 1.0, 0.2423], ["H", 0.1667, 0.1667, 0.2423], ["H", 0.3333, 0.5, 0.2423], ["H", 0.5, 0.8333, 0.2423], ["H", 0.6667, 0.6667, 0.2423], ["H", 0.6667, 0.1667, 0.2423], ["H", 0.8333, 0.5, 0.2423], ["H", 0.0, 0.8333, 0.2423], ["H", 1.0, 0.3333, 0.2423], ["O", 0.663, 0.9801, 0.6511], ["Ga", 0.4001, 0.01, 0.7643], ["Ga", 0.7286, 0.1205, 0.7769], ["Ga", 0.9297, 0.4795, 0.8951], ["N", 0.8397, 0.135, 0.8602], ["O", 0.4594, 0.4957, 0.9636], ["O", 0.5795, 0.1064, 0.754], ["O", 0.7163, 0.6193, 0.8466], ["Ga", 0.6521, 0.0141, 0.8427], ["Ga", 0.4413, 0.2243, 0.6702], ["O", 0.6735, 0.3281, 0.6023], ["O", 0.3646, 0.7516, 0.9137], ["N", 0.2456, 0.5062, 0.7647], ["O", 0.2875, 0.827, 0.7723], ["In", 0.1213, 0.624, 0.8368], ["Ga", 0.2662, 0.6883, 0.6853], ["N", 0.0376, 0.7384, 0.8174], ["O", 0.3369, 0.6321, 0.601], ["N", 0.9972, 0.9815, 0.9576], ["In", 0.7767, 0.8895, 0.6666], ["N", 0.4383, 0.689, 0.6897], ["O", 0.8289, 0.1963, 0.9633], ["In", 0.9088, 0.8031, 0.6229], ["O", 0.015, 0.614, 0.7624], ["In", 0.6448, 0.8217, 0.7843], ["O", 0.7661, 0.4757, 0.8834], ["Ga", 0.3077, 0.3412, 0.9466], ["N", 0.1419, 0.4659, 0.8175], ["O", 0.1982, 0.1934, 0.9179], ["Ga", 0.0081, 0.67, 0.9476], ["O", 0.2268, 0.0649, 0.8208], ["N", 0.3091, 0.9568, 0.9155], ["Ga", 0.3169, 0.6909, 0.7521], ["O", 0.2113, 0.2729, 0.8588], ["Ga", 0.133, 0.0037, 0.738], ["O", 0.6403, 0.9918, 0.8045], ["Ga", 0.3076, 0.486, 0.8], ["N", 0.9637, 0.8662, 0.8568], ["O", 0.8417, 0.2975, 0.7846], ["O", 0.6592, 0.801, 0.9595], ["O", 0.5064, 0.0085, 0.9639], ["In", 0.4781, 0.1024, 0.8896], ["O", 0.5121, 0.0377, 0.8535], ["O", 0.3476, 0.4639, 0.9171], ["In", 0.1501, 0.2213, 0.6764], ["O", 0.3955, 0.8149, 0.6399], ["Ga", 0.3325, 0.3506, 0.8888], ["Ga", 0.4452, 0.9519, 0.6665], ["O", 0.9533, 0.0813, 0.6576], ["O", 0.3645, 0.1578, 0.6015], ["O", 0.856, 0.6817, 0.9612], ["Ga", 0.6553, 0.1767, 0.948], ["O", 0.8087, 0.5069, 0.6428], ["O", 0.0998, 0.8397, 0.7201], ["O", 0.5167, 0.9617, 0.7025], ["O", 0.4586, 0.2836, 0.8874], ["Ga", 0.9444, 0.6061, 0.6683], ["In", 0.8538, 0.955, 0.8755], ["Ga", 0.8639, 0.7448, 0.8247], ["O", 0.5265, 0.4104, 0.6566], ["O", 0.1169, 0.6007, 0.6611], ["O", 0.6734, 0.848, 0.6014], ["N", 0.5386, 0.1398, 0.6521], ["Ga", 0.0371, 0.6513, 0.7254], ["Ga", 0.142, 0.9306, 0.6827], ["O", 0.1702, 0.8544, 0.6053], ["In", 0.0357, 0.4458, 0.7792], ["Ga", 0.0879, 0.7781, 0.7815], ["Ga", 0.5252, 0.1601, 0.6148], ["Ga", 0.0293, 0.1428, 0.9379], ["Ga", 0.6548, 0.5257, 0.6284], ["O", 0.1694, 0.3151, 0.5996], ["O", 0.6534, 0.8463, 0.8536], ["O", 0.8391, 0.2028, 0.6015], ["Ga", 0.2036, 0.0362, 0.621], ["O", 0.7854, 0.0136, 0.7588], ["O", 0.21, 0.6553, 0.7215], ["N", 0.0276, 0.0049, 0.6051], ["N", 0.0271, 0.6661, 0.9097], ["O", 0.2145, 0.8062, 0.8609], ["O", 0.0234, 0.472, 0.8657], ["Ga", 0.8112, 0.1728, 0.8977], ["O", 0.2649, 0.4192, 0.6504], ["O", 0.7135, 0.7061, 0.6466], ["O", 0.4949, 0.4889, 0.6039], ["N", 0.2439, 0.0975, 0.6584], ["O", 0.6605, 0.3261, 0.9634], ["N", 0.1259, 0.3117, 0.9604], ["Ga", 0.5657, 0.6585, 0.8443], ["Ga", 0.3213, 0.4653, 0.6155], ["Ga", 0.5852, 0.1421, 0.7162], ["O", 0.9919, 0.7942, 0.6616], ["O", 0.7505, 0.8957, 0.7071], ["O", 0.4748, 0.5104, 0.8674], ["Ga", 0.5963, 0.4257, 0.8633], ["O", 0.8964, 0.0773, 0.9118], ["O", 0.8877, 0.3116, 0.6531], ["Ga", 0.7176, 0.1632, 0.6617], ["O", 0.5098, 0.7817, 0.75], ["In", 0.0379, 0.3042, 0.8475], ["N", 0.0183, 0.5213, 0.6023], ["O", 0.7904, 0.7776, 0.7959], ["Ga", 0.1362, 0.902, 0.8414], ["O", 0.1118, 0.1641, 0.7543], ["O", 0.3142, 0.1072, 0.7583], ["O", 0.324, 0.1924, 0.9638], ["O", 0.4687, 0.1985, 0.7054], ["O", 0.4784, 0.6392, 0.8105], ["O", 0.0043, 0.519, 0.965], ["O", 0.7898, 0.635, 0.5995], ["O", 0.3488, 0.7074, 0.9646], ["N", 0.9116, 0.5199, 0.7018], ["In", 0.4606, 0.6537, 0.9374], ["In", 0.8723, 0.6954, 0.8852], ["Ga", 0.9342, 0.3669, 0.6935], ["N", 0.0376, 0.2869, 0.7071], ["Ga", 0.8613, 0.3965, 0.6205], ["O", 0.754, 0.2004, 0.6991], ["Ga", 0.8253, 0.8246, 0.9449], ["O", 0.5162, 0.3237, 0.833], ["O", 0.1716, 0.8254, 0.9628], ["O", 0.9464, 0.3491, 0.9146], ["Ga", 0.3646, 0.8632, 0.9438], ["In", 0.4424, 0.518, 0.6761], ["O", 0.2783, 0.3029, 0.8012], ["N", 0.6491, 0.1416, 0.9121], ["In", 0.9815, 0.1637, 0.6194], ["O", 0.7901, 0.7901, 0.9086], ["Ga", 0.561, 0.8264, 0.7134], ["Ga", 0.3319, 0.2529, 0.8337], ["In", 0.2156, 0.3633, 0.7336], ["Ga", 0.9897, 0.36, 0.9506], ["In", 0.1915, 0.6796, 0.6219], ["Ga", 0.1925, 0.1219, 0.7851], ["O", 0.0676, 0.927, 0.7726], ["O", 0.2679, 0.8626, 0.6799], ["O", 0.3276, 0.3501, 0.7021], ["O", 0.075, 0.0407, 0.7052], ["Ga", 0.5556, 0.8838, 0.6194], ["In", 0.9107, 0.0858, 0.7251], ["Ga", 0.223, 0.7811, 0.8977], ["In", 0.1993, 0.0202, 0.9393], ["O", 0.5188, 0.0055, 0.5988]]}, "definitions": "The barrier for holes is the channel's valence edge less the insulator's, and that for electrons is the insulator's conduction edge less the channel's. By our own rule, the glass's valence edge passes over one filled level for every 20 anions, which in oxides usually puts it 0.2 to 0.7 eV under the highest, and with nitrogen can put it further. Its conduction edge passes over up to as many empty levels that are spread over fewer than ten atoms.", "run_times": ["r²SCAN and HSE06 on the channel's crystal (4 atoms): 11 s on 16 vCPUs (Intel Xeon).", "melt, quench and vibrations of the glass with PET-MAD, 6 runs (125 atoms): 2,183 to 3,270 s each on 4 vCPUs (AMD EPYC).", "r²SCAN relaxation of the glass in the DFT code, 5 runs (125 atoms): 107 to 531 s each on 16 vCPUs (AMD EPYC, Intel Xeon).", "levels of the glass in the DFT code, once with HSE06 and twice with dielectric-dependent PBE0, 5 runs (125 atoms): 410 to 652 s each on 16 vCPUs (AMD EPYC).", "r²SCAN relaxation of the glass in the DFT code, with no result: 263 s on 16 vCPUs (AMD EPYC).", "melt and quench of the insulator on the channel with PET-MAD, 10 runs (311 atoms): 1,279 to 1,990 s each on 16 vCPUs (AMD EPYC).", "r²SCAN relaxation of the stack in the DFT code, 10 runs (401 atoms): 484 to 831 s each on 16 vCPUs (AMD EPYC, Intel Xeon)."]}